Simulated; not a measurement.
{"step": "Mo(PF3)6* → Mo(PF3)5* + PF3*", "covered_by": "Cl*, 4 in the cell, or 2.4 a nm²", "face": "tetragonal MoSi₂(112)", "about": "Part of a network of reactions for the thermal atomic layer deposition of MoSi2 on itself. The slab was cut from the crystal at rev-vdW-DF2's lattice (a = 3.215, c = 7.867 Å), and is 8.3 Å thick, with its lowest 57% of atoms held and Si outermost. In rev-vdW-DF2 it had the lowest surface energy of 19 endings of 9 low-index faces that aren't polar, each in its smallest cell, at chemical potentials midway between those of the film's equilibria with its two neighbouring solids. In rev-vdW-DF2's tests of this slab with Cl, CO and an adatom, a finer k-mesh than the energies' moved an energy of adsorption by up to 0.02 eV (1.8%), a wider cell (where the site was the same) by 0.03 eV (2.3%), and more held layers by 0.09 eV (7.4%), where the percentages are of those energies' mean size. Its outer atoms shift off their symmetric places, in patterns that lie within 0.02 eV a cell of one another. The film is taken to be this form of the crystal, though it may grow in another, or be amorphous.", "method": "Plane-wave PAW DFT in our DFT code. rev-vdW-DF2 made the structures and vibrations, from starts that learned potentials proposed, and r²SCAN+rVV10, optB88-vdW and RPBE are single points on those structures. optB88-vdW is close kin to rev-vdW-DF2, so their agreement shows little. RPBE has no dispersion, so it binds large fragments too weakly, to the slab and to each other. A star marks what is adsorbed. Energies are electronic, with no zero-point energy unless they say so. PET-MAD ran with D3 dispersion. The slab is Mo32Si80, with its lowest 64 atoms held, in a cell of 1.65 nm² by 30 Å, with a dipole correction. Its k-mesh is 2×2 shifted for structures and 2×2 shifted for energies, which are extrapolated from a Gaussian smearing of 0.2 eV. Each energy had a search for lower electronic states. rev-vdW-DF2's also tested for a magnet, and the other methods have spin only where it found one. In a bond or a structure the slab's atoms are marked (s) and the layer's (l), and z is from the slab's highest atom under the layer alone. Atoms count as bonded within 1.22 times the sum of their covalent radii plus 0.1 Å, and hollows of different stacking aren't told apart. Wavenumbers are with the slab held still, so by the reduced mass the stretch of a bond to one of its atoms is too low, by up to about half where that atom is much the lighter. The layer is held still too, so the stretch of a heavy atom's bond to one of its light atoms can be several times too low. The layer's copies are spectators, and whatever the equation names is added to them. Every structure has that same count, which stay whole on the slab but are arranged anew, and its energy is taken against the layer alone, as its own search arranged it, which needn't be the lowest way. What is added can squeeze the spectators into the rest of a small cell, which can cost more than on a wide face at this coverage. Only a metal atom that is added, bare or in a complex, may bond to spectators, and not if one of its ligands is their like. Any other bond to one counts as another species, and so as another step. Whether such a layer would form, or last at a process's temperature, isn't tested here. Each reactant and product is at its lowest found, in a cell of its own with the whole layer. But Mo(PF3)6* was sought by landing the free molecule, so a lower form may lie behind a barrier. A path may pass through such a form, and the values still count from the given one.", "the_layer_alone_in_rev-vdW-DF2": {"copies_by_their_bonds": {"Cl to 1 Si": 4}}, "search": "The learned potential PET-MAD began 18 scans and 40 guesses with the bonds half made, tried tops in 112 further arrangements of the spectators, and refined the lowest. DFT tried 4 of its lowest paths, and a lower one may exist. Moves between sites, of the spectators too, are taken to be faster than the step.", "known_errors": ["Against 15 barriers of small molecules on Ru, Rh, Ir and NiAl, derived from measurements (three are those of functionals that match molecular beams, one of them RPBE), the mean absolute error was 0.41 eV (46% of the mean size) in rev-vdW-DF2, 0.50 (55%) in r²SCAN+rVV10, 0.35 (39%) in optB88-vdW and 0.16 (18%) in RPBE. On average rev-vdW-DF2 put the 7 from the gas 0.56 eV (77%) too low, the 5 splittings on the surface 0.29 eV (31%) too low and the 3 recombinations 0.28 eV (22%) too high. In rev-vdW-DF2, 29 differences between them of over 0.2 eV (0.87 on average) were 58% off, and 86% had the right sign. So rev-vdW-DF2 missed our pass mark (0.2 eV and 25%, with differences under 50% off and 85% right in sign). RPBE met it. Trends between faces are barely tested. No measured case had a halogen, a precursor or a large ligand, or was on Mo or a silicide.", "In all 26 whole reactions that were checked against tabulated enthalpies (of metal halides, carbonyls and RuO₄), all four methods put the way from the gaseous precursor to the film too far uphill, by a mean 1.6 to 1.9 eV a molecule (47% to 57% of the mean size). Their spread doesn't show this error, and how it's shared among the steps is unknown.", "That check is of clean faces. Among spectators only two values were checked, water's binding among O on Ru and CO's barrier to burning among O on Rh (with 0.44 of a layer, against the measured 0.5), and the mean absolute error was 0.18 eV (20% of the mean size) in rev-vdW-DF2, 0.33 (37%) in r²SCAN+rVV10, 0.18 (21%) in optB88-vdW and 0.27 (30%) in RPBE. These are too few for a pass.", "A lower arrangement may exist. A fragment that is no step's reactant has seldom had such a start.", "Of 161 random states and tops on covered faces, a search twice as long from another seed found one lower by over 0.1 eV for 29 (18%), by 1.12 eV at most, and only a higher one for 25. It found one for 1 of the 2 that had none.", "In 14 random cases with no spin in the narrower cells, VASP's r²SCAN+rVV10 gave the saddles' heights over their two ends within 0.008 eV of this program's on average (1.0% of their mean size), and 0.04 eV at worst."], "outcome": "The top is a saddle that was converged on DFT's forces, with a negative curvature along its mode. DFT relaxations from its two sides gave the structures before and after it. Those could stop at 0.05 eV/Å, so either may be a shelf and no true minimum.", "top_above_the_reactants_eV": {"covered": {"rev-vdW-DF2": 1.57, "r²SCAN+rVV10": 1.73, "optB88-vdW": 1.48, "RPBE": 1.64, "range": "0.25 eV, 16% of their mean size (0.25 eV without RPBE)"}, "clean": {"rev-vdW-DF2": 1.35, "r²SCAN+rVV10": 1.48, "optB88-vdW": 1.25, "RPBE": 1.63}}, "top_above_the_free_molecule_eV": {"covered": {"rev-vdW-DF2": 0.97, "r²SCAN+rVV10": 0.99, "optB88-vdW": 0.59, "RPBE": 2.11, "range": "1.52 eV, 130% of their mean size (0.40 eV without RPBE)", "signs": "agree"}, "clean": {"rev-vdW-DF2": 0.83, "r²SCAN+rVV10": 0.84, "optB88-vdW": 0.51, "RPBE": 1.97}}, "rise_of_the_top_from_the_clean_face_eV": {"rev-vdW-DF2": 0.14, "r²SCAN+rVV10": 0.16, "optB88-vdW": 0.08, "RPBE": 0.14, "range": "0.08 eV, 62% of their mean size (0.08 eV without RPBE)", "signs": "agree"}, "rates": {"about": "By transition-state theory, at kT/h over the highest in free energy of the top and the two sides, with no tunnelling, diffusion or count of equivalent paths. Where two fragments meet, a constant is per site, and is to be multiplied by both coverages. The adsorbate's atoms vibrate harmonically on a rigid slab, with imaginary modes and those under 50 cm⁻¹ raised to that, which understates the entropy of what is loosely bound. They leave out the layer's own vibrations and the entropy of its arrangements. The products apart have no energy here, so no rise to them is counted.", "°C": [200, 300, 400], "forward": {"rev-vdW-DF2_zero_point_change_to_the_top_eV": -0.05, "rev-vdW-DF2_prefactor_over_the_top_at_300_°C_per_s": "2.9e+13", "log10_rate_constant_per_s": {"rev-vdW-DF2": [-2.8, 0.1, 2.1], "r²SCAN+rVV10": [-4.5, -1.3, 0.9], "optB88-vdW": [-1.8, 0.9, 2.8], "RPBE": [-3.5, -0.5, 1.6], "range": [2.7, 2.2, 1.9], "range_without_RPBE": [2.7, 2.2, 1.9]}}, "from_the_gas": {"about": "Of an ideal gas that is trapped at every collision, and then either leaves or takes this step, on 15 sites a nm². It assumes a free way to where the path begins, which may be a ready hole in the layer, so the real chance may be orders of magnitude lower.", "collisions_per_site_and_s_at_10_Pa": [3200.0, 2900.0, 2700.0], "log10_chance_per_collision_if_the_way_in_is_free": {"rev-vdW-DF2": [-14.9, -12.9, -11.5], "r²SCAN+rVV10": [-15.1, -13.1, -11.6], "optB88-vdW": [-10.8, -9.6, -8.6], "RPBE": [-27.0, -22.9, -20.0], "range": [16.2, 13.3, 11.4], "range_without_RPBE": [4.3, 3.5, 3.0]}}}, "in_rev-vdW-DF2": {"apart": {"Mo(PF3)6*": "it lies clear of the slab"}, "along_the_path": {"before": {"eV_against_the_top_on_the_structures_mesh": -1.52, "parting_Mo1–P7_Å": 2.37, "bonded": "it lies clear of the slab"}, "top": {"eV_against_the_top_on_the_structures_mesh": 0.0, "parting_Mo1–P7_Å": 4.06, "bonded": "it lies clear of the slab"}, "after": {"eV_against_the_top_on_the_structures_mesh": -1.25, "parting_Mo1–P7_Å": 5.67, "bonded": "Mo to 1 Si; P to 1 Si"}}, "at_the_top": {"bonds_to_the_slab_Å": "none, and the nearest contact is 3.09 Å", "own_bonds_Å": {"Mo1–P3": 2.25, "F2–P3": 1.58, "P3–F4": 1.58, "P3–F5": 1.58, "F6–P7": 1.59, "P7–F8": 1.58, "P7–F9": 1.59, "Mo1–P11": 2.36, "F10–P11": 1.59, "P11–F12": 1.58, "P11–F13": 1.59, "Mo1–P15": 2.37, "F14–P15": 1.58, "P15–F16": 1.59, "P15–F17": 1.57, "Mo1–P19": 2.35, "F18–P19": 1.59, "P19–F20": 1.58, "P19–F21": 1.58, "Mo1–P23": 2.38, "F22–P23": 1.57, "P23–F24": 1.59, "P23–F25": 1.57}, "bader_charge_e": -0.18, "bader_charges_e": {"Mo1": 0.62, "F2": -0.79, "P3": 2.23, "F4": -0.79, "F5": -0.79, "F6": -0.79, "P7": 2.36, "F8": -0.8, "F9": -0.8, "F10": -0.8, "P11": 2.21, "F12": -0.79, "F13": -0.82, "F14": -0.79, "P15": 2.24, "F16": -0.79, "F17": -0.78, "F18": -0.81, "P19": 2.21, "F20": -0.79, "F21": -0.81, "F22": -0.79, "P23": 2.25, "F24": -0.8, "F25": -0.79}, "work_function_eV": {"the_layer_alone": 5.33, "with_it": 5.54}, "wavenumbers_cm-1": "34i 9 14 18 20 25 27 29 39 44 47 49 49 56 60 64 65 70 76 80 83 86 96 101 162 164 169 188 192 196 199 206 209 217 221 224 306 311 317 321 330 340 346 347 354 362 364 369 387 388 400 449 464 468 479 488 511 766 767 777 786 794 794 801 803 806 810 820 821 828 830 834 852 859 895", "to_the_nearest_spectators_Å": ["F8–Cl(l) 3.18", "F13–Cl(l) 3.41", "F13–Cl(l) 3.74"], "structure_Å": "Mo1 0.00 0.00 4.34; F2 -1.64 2.46 5.88; P3 -0.80 1.13 6.11; F4 0.16 1.71 7.22; F5 -1.82 0.43 7.10; F6 2.43 -3.45 4.83; P7 2.31 -3.17 3.27; F8 1.88 -4.63 2.83; F9 3.85 -3.28 2.91; F10 -2.48 1.81 2.84; P11 -2.12 0.36 3.38; F12 -3.40 0.18 4.29; F13 -2.66 -0.46 2.13; F14 2.74 1.18 5.97; P15 2.09 -0.16 5.45; F16 3.36 -0.70 4.67; F17 2.25 -0.99 6.77; F18 2.35 2.00 2.87; P19 0.87 1.99 3.44; F20 1.01 3.26 4.37; F21 0.19 2.73 2.21; F22 -2.34 -2.25 5.51; P23 -0.80 -2.04 5.25; F24 -0.55 -3.38 4.43; F25 -0.28 -2.54 6.65; Cl(l) -0.17 -6.94 2.09; Cl(l) -3.17 -3.82 2.11; Cl(l) -6.40 -0.64 2.10"}}, "notes": ["In RPBE the reactant lies above the free molecule at this structure, so barriers and rates from that state mean little there."], "run_times": ["a search for a fragment's layers with the learned potential PET-MAD (136 atoms): 4,446 s on 16 vCPUs (AMD EPYC).", "anneals by molecular dynamics, and relaxations with a learned potential, and not DFT (116 atoms): 113 s on one shared H100.", "relaxations with a learned potential, and not DFT (116 atoms): 2 s on one shared H100.", "rev-vdW-DF2 relaxation of a slab in our DFT code, 4 runs (116 atoms): 86 to 209 s each on 16 vCPUs (AMD EPYC).", "rev-vdW-DF2 single point on a slab in our DFT code, with a search for lower electronic states, 4 runs (116 to 141 atoms): 34 to 731 s each on 16 vCPUs (AMD EPYC, Intel Xeon).", "a search for a fragment's poses with the learned potential PET-MAD (137 atoms): 2,255 s on 16 vCPUs (AMD EPYC).", "a search for a step's saddles with the learned potential PET-MAD, 2 runs (137 to 141 atoms): 2,816 to 3,694 s each on 16 vCPUs (AMD EPYC).", "a search for a fragment's poses among spectators with the learned potential PET-MAD (141 atoms): 761 s on 16 vCPUs (Intel Xeon).", "rev-vdW-DF2 search for a saddle and its ends in our DFT code, with the learned potential PET-MAD choosing the steps (141 atoms): 18,291 s on 16 vCPUs (Intel Xeon).", "r²SCAN+rVV10 single point on a slab in our DFT code, with a search for lower electronic states, 2 runs (116 to 141 atoms): 112 to 541 s each on 16 vCPUs (AMD EPYC, Intel Xeon).", "optB88-vdW single point on a slab in our DFT code, with a search for lower electronic states, 2 runs (116 to 141 atoms): 70 to 86 s each on 16 vCPUs (Intel Xeon).", "RPBE single point on a slab in our DFT code, with a search for lower electronic states, 2 runs (116 to 141 atoms): 66 to 147 s each on 16 vCPUs (Intel Xeon).", "rev-vdW-DF2 force constants of an adsorbate by finite differences in our DFT code, 5 runs (141 atoms): 854 to 2,898 s each on 16 vCPUs (Intel Xeon)."]}